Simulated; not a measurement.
{"formula": "BeI2", "space_group": "Ibam", "property": "self-trapping of a carrier as a small polaron", "of": {"carrier": "electron"}, "method": {"name": "r²SCAN+rVV10 supercell at one k-point, searched from several distortions in PBEsol, with the carrier's self-interaction avoided by taking its energy from an orbital of the distorted, neutral cell and its forces from a run with a twentieth of it, and corrected for the cell's size", "program": "VASP 6.6.1, with our DFT code for the permittivities, and pydefect 0.10.1 for the correction", "known_error": "In 34 cases in oxides and halides, of which only three were free holes, it agreed with measurement on whether a carrier traps itself."}, "notes": ["A starting distortion around a single atom was calculated for Be, and for no other element.", "The values leave out spin–orbit coupling.", "The remaining notes are on the crystal's structure and ground state.", "A real form can lie above another if it is made at high pressure or temperature. DFT can also misrank two forms, as r²SCAN puts rutile above anatase, and hcp Co above bcc.", "The gap of a halide in r²SCAN+rVV10 is typically 25 to 35% too narrow, by our tests.", "With spin–orbit coupling a gap in r²SCAN+rVV10 is usually too narrow, so it needn't be nearer the real one than the gap without."], "caution": "The crystal's structure or ground state is in some doubt; see the notes after the results.", "values": {"trapping_energy_eV": 0.0}, "structure": {"cell": {"a": 5.985, "b": 11.329, "c": 6.01}, "sites": [["Be", "4a", 0, 0, 0.25], ["I", "8j", 0.224, 0.1186, 0]], "relaxed_in": "r²SCAN+rVV10", "starting_structure": "a measured one from the Crystallography Open Database"}, "ground_state": {"method": "r²SCAN+rVV10", "program": "our DFT code", "energy_above_hull_meV_per_atom": 13, "magnetic_order": "none"}, "notes_on_the_results": {"notes": ["The supercell has 48 atoms, and its images lie 12.0 Å apart. In that cell, at one mean-value k-point, away from Γ, VASP relaxed two starting distortions with PBEsol, and then with r²SCAN+rVV10 the lowest that stayed localised and the likeliest that didn't. In r²SCAN+rVV10, at that k-point, the undistorted cell's lowest empty orbital is 58% on Be and 42% on I, counting only what lies within spheres about the atoms, which would miss much of it if it is s-like.", "No self-trapped electron was found. Held on a single Be (one with 4 I neighbours), it costs 0.38 eV more than a free electron at the conduction-band bottom, and is on the verge of spreading out. So the trapping energy is given as 0. A large polaron, wider than the cell, isn't ruled out.", "The remaining notes are on the crystal's structure and ground state.", "The crystal lies 13 meV per atom above another structure of this formula, a measured one (COD 1526855) in space group I4_1/acd."]}, "run_times": {"this_property": ["Our DFT code, r²SCAN single point, 2 runs (6 atoms): 6 s (48 k-points) and 10 s (200 k-points) on 4 vCPUs (AMD EPYC).", "Our DFT code, r²SCAN single point with band energies, 3 runs (6 atoms, 48 k-points): from 6 s (bands at 11 k-points) to 11 s (bands at 77 k-points) on 4 vCPUs (AMD EPYC), summing to 24 s.", "Our DFT code, r²SCAN DFPT Γ-point phonons, permittivity and Born charges with their ground state (6 atoms, 48 k-points, further k-points of its own for the field's response): 17 s on 16 vCPUs (Intel Xeon).", "pydefect, finite-size charge corrections, 3 runs: 2 s each on 4 vCPUs (AMD EPYC), summing to 6 s."]}}